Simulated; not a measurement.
{"series": "Ti(CH3CH(CH2)CH3)F3* → TiF3* + CH3CH(CH2)CH3* (CH3CH(CH2)CH3 is isobutyl, C4H9), on the clean faces of conductors", "what_changes": "the face", "about": "These values are gathered from the members' own records, and the series may have further members that aren't given here. A pair of members is compared in the methods that have both. The methods disagree on it if two put it in opposite orders, each by more than any stated margin, and it's otherwise too close to tell if one is within that margin. Signs are counted likewise. A percentage is null where the mean size is within the margin. Agreement between methods doesn't show that they're right.", "quantities": [{"quantity": "the reaction's energy, in eV", "methods_and_checks": ["Plane-wave PAW DFT. rev-vdW-DF2 made the structures and vibrations, from starts that learned potentials proposed, and r²SCAN+rVV10, optB88-vdW and RPBE are single points on those structures. optB88-vdW is close kin to rev-vdW-DF2, so their agreement shows little, and RPBE has no dispersion, so it binds large fragments too weakly. A star marks what is adsorbed. Each fragment is alone in its cell on a clean face, where a film that grows is crowded and rough. Energies are electronic, with no zero-point energy unless they say so. Against 9 binding energies of H, O and small molecules on Ru, Rh and Ir, derived from measurements, the mean absolute error was 0.33 eV (29% of the mean size) in rev-vdW-DF2, 0.49 (43%) in r²SCAN+rVV10, 0.33 (29%) in optB88-vdW and 0.29 (25%) in RPBE. In rev-vdW-DF2, all of them were too strong. RPBE's error is mostly that of NH₃ and two alkanes, which it binds too weakly or not at all. In rev-vdW-DF2, 7 differences between them of over 0.2 eV (0.61 on average) were 25% off, and 100% had the right sign. So rev-vdW-DF2 missed our pass mark (0.2 eV and 25%, with differences under 50% off and 85% right in sign). Trends between faces are barely tested. No measured case had a halogen, a precursor or a large ligand, or was on Mo or a compound. In all 26 whole reactions that were checked against tabulated enthalpies (of metal halides, carbonyls and RuO₄), all four methods put the way from the gaseous precursor to the film too far uphill, by a mean 1.6 to 1.9 eV a molecule (47% to 57% of the mean size). Their spread doesn't show this error, and how it's shared among the steps is unknown."], "members": [{"member": "Al₃Ti(110)", "note": "TiF3* has a moment in r²SCAN+rVV10 that differs from rev-vdW-DF2's by over 2 μB, so that energy may include the slab's own magnetism.", "rev-vdW-DF2": 0.58, "r²SCAN+rVV10": 0.58, "optB88-vdW": 0.56, "RPBE": 0.32}, {"member": "γ-TiAl(110)", "note": "TiF3* has a moment, but r²SCAN+rVV10 would make the whole slab a magnet. So that method ran without spin, and its energy includes rev-vdW-DF2's change with spin, of -0.01 eV. TiF3* has a moment in RPBE that differs from rev-vdW-DF2's by over 2 μB, so that energy may include the slab's own magnetism.", "rev-vdW-DF2": 0.64, "r²SCAN+rVV10": 0.86, "optB88-vdW": 0.62, "RPBE": 0.42}], "agreement": {"margin": 0.05, "all methods but RPBE": {"on_each_member's_sign": {"agree": 2, "disagree": 0}, "on_each_pair's_order": {"agree": 1, "disagree": 0}}, "all methods": {"on_each_member's_sign": {"agree": 2, "disagree": 0}, "on_each_pair's_order": {"agree": 1, "disagree": 0}}, "r²SCAN+rVV10 against rev-vdW-DF2": {"on_each_member's_sign": {"agree": 2, "disagree": 0}, "on_each_pair's_order": {"agree": 1, "disagree": 0}, "mean_difference": 0.11, "mean_absolute_difference_as_percent_of_the_mean_size": 18.0, "mean_absolute_difference_in_changes_between_members_as_percent_of_their_mean_size": 366.7}, "optB88-vdW against rev-vdW-DF2": {"on_each_member's_sign": {"agree": 2, "disagree": 0}, "on_each_pair's_order": {"agree": 1, "disagree": 0}, "mean_difference": -0.02, "mean_absolute_difference_as_percent_of_the_mean_size": 3.3, "mean_absolute_difference_in_changes_between_members_as_percent_of_their_mean_size": 0.0}, "RPBE against rev-vdW-DF2": {"on_each_member's_sign": {"agree": 2, "disagree": 0}, "on_each_pair's_order": {"agree": 1, "disagree": 0}, "mean_difference": -0.24, "mean_absolute_difference_as_percent_of_the_mean_size": 39.3, "mean_absolute_difference_in_changes_between_members_as_percent_of_their_mean_size": 66.7}}}, {"quantity": "the barrier, as the rise from the reactants to the highest of them, the top and the products, in eV", "methods_and_checks": ["Plane-wave PAW DFT. rev-vdW-DF2 made the structures and vibrations, from starts that learned potentials proposed, and r²SCAN+rVV10, optB88-vdW and RPBE are single points on those structures. optB88-vdW is close kin to rev-vdW-DF2, so their agreement shows little, and RPBE has no dispersion, so it binds large fragments too weakly. A star marks what is adsorbed. Each fragment is alone in its cell on a clean face, where a film that grows is crowded and rough. Energies are electronic, with no zero-point energy unless they say so. Against 15 barriers of small molecules on Ru, Rh, Ir and NiAl, derived from measurements (three are those of functionals that match molecular beams, one of them RPBE), the mean absolute error was 0.41 eV (46% of the mean size) in rev-vdW-DF2, 0.50 (55%) in r²SCAN+rVV10, 0.35 (39%) in optB88-vdW and 0.16 (18%) in RPBE. On average rev-vdW-DF2 put the 7 from the gas 0.56 eV (77%) too low, the 5 splittings on the surface 0.29 eV (31%) too low and the 3 recombinations 0.28 eV (22%) too high. In rev-vdW-DF2, 29 differences between them of over 0.2 eV (0.87 on average) were 58% off, and 86% had the right sign. So rev-vdW-DF2 missed our pass mark (0.2 eV and 25%, with differences under 50% off and 85% right in sign). RPBE met it. Trends between faces are barely tested. No measured case had a halogen, a precursor or a large ligand, or was on Mo or a silicide. In all 26 whole reactions that were checked against tabulated enthalpies (of metal halides, carbonyls and RuO₄), all four methods put the way from the gaseous precursor to the film too far uphill, by a mean 1.6 to 1.9 eV a molecule (47% to 57% of the mean size). Their spread doesn't show this error, and how it's shared among the steps is unknown."], "members": [{"member": "Al₃Ti(110)", "note": "TiF3* has a moment in r²SCAN+rVV10 that differs from rev-vdW-DF2's by over 2 μB, so that energy may include the slab's own magnetism. On a rigid slab the saddle has no imaginary mode, so its lowest one is left out of the rates. The top had the program's warning on its electronic state: unconfirmed state.", "rev-vdW-DF2": 0.89, "r²SCAN+rVV10": 0.86, "optB88-vdW": 0.91, "RPBE": 0.83}, {"member": "γ-TiAl(110)", "note": "TiF3* has a moment, but r²SCAN+rVV10 would make the whole slab a magnet. So that method ran without spin, and its energy includes rev-vdW-DF2's change with spin, of -0.01 eV. TiF3* has a moment in RPBE that differs from rev-vdW-DF2's by over 2 μB, so that energy may include the slab's own magnetism.", "rev-vdW-DF2": 0.96, "r²SCAN+rVV10": 1.13, "optB88-vdW": 0.99, "RPBE": 1.01}], "agreement": {"margin": 0.05, "all methods but RPBE": {"on_each_member's_sign": {"agree": 2, "disagree": 0}, "on_each_pair's_order": {"agree": 1, "disagree": 0}}, "all methods": {"on_each_member's_sign": {"agree": 2, "disagree": 0}, "on_each_pair's_order": {"agree": 1, "disagree": 0}}, "r²SCAN+rVV10 against rev-vdW-DF2": {"on_each_member's_sign": {"agree": 2, "disagree": 0}, "on_each_pair's_order": {"agree": 1, "disagree": 0}, "mean_difference": 0.07, "mean_absolute_difference_as_percent_of_the_mean_size": 10.8, "mean_absolute_difference_in_changes_between_members_as_percent_of_their_mean_size": 285.7}, "optB88-vdW against rev-vdW-DF2": {"on_each_member's_sign": {"agree": 2, "disagree": 0}, "on_each_pair's_order": {"agree": 1, "disagree": 0}, "mean_difference": 0.025, "mean_absolute_difference_as_percent_of_the_mean_size": 2.7, "mean_absolute_difference_in_changes_between_members_as_percent_of_their_mean_size": 14.3}, "RPBE against rev-vdW-DF2": {"on_each_member's_sign": {"agree": 2, "disagree": 0}, "on_each_pair's_order": {"agree": 1, "disagree": 0}, "mean_difference": -0.005, "mean_absolute_difference_as_percent_of_the_mean_size": 5.9, "mean_absolute_difference_in_changes_between_members_as_percent_of_their_mean_size": 157.1}}}]}